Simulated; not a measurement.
{"material": "amorphous Si₆₀H₃₁C₉ at 2.313 g/cm³", "family": "covalent amorphous films", "design": {"base": "Si", "second": "H", "second_percent": 31, "third": "C", "third_percent": 9, "fourth": null, "fourth_percent": 0, "packing": 105}, "nominal_atomic_percent": {"C": 9.0, "H": 31.0, "Si": 60.0}, "method": "One cell of this glass, which learned potentials quenched from the melt and DFT then relaxed. One cell's values scatter about the glass's. Springs hindered gas molecules from forming while it was hot, and where there is Si they also hinder any O from bonding to C or H. The density is an input. So fast a quench leaves far more dangling bonds than a real film has, and the composition may really crystallise or unmix. VASP then calculated the cells in r²SCAN+rVV10 at one k-point, without spin. A cell counts as relaxed if no force is over 0.15 eV/Å. A learned potential proposes how the ions follow a strain or a field, and directions in which it slides are pinned. That can leave one cell's modulus a fifth too high. The moduli are Voigt's averages, an upper bound. Neighbours are counted within 0.4 Å of the sum of their covalent radii but not across four-membered rings, and their means are over the atoms other than hydrogen. The mean bond length averages each kind of bond's median, and leaves out bonds to hydrogen. The formation energy is from the elements' crystals and molecules, whose runs had their own cutoff and k-meshes, with no correction. The electrons' responses are plain r²SCAN's. The spectrum is of independent electrons on a finer mesh, with the empty bands raised by HSE06's shift. The index is at 633 nm, from ε∞ in a finite field, with that spectrum's dispersion. A defect's absorption can pull a cell's index below √ε∞.", "check_against_measurements": {"summary": "Against measurements on deposited films, at their measured densities, this method's mean error, and its root-mean-square error in a change, were: Young's modulus 15% high and 31% (9 cases, and 4 with no value); index 31% high and 76% (10 cases, and 7 with no value); dielectric constant κ 4% low and 23% (13 cases, and 1 with no value). Over amorphous materials of all sorts, they were 1% high and 2% for 50 bond lengths, and 1% high and 13% for 53 coordination numbers. The index did no better than predicting no change. No formation energy or thermal conductivity was compared.", "properties": {"Young's modulus": {"bar": "missed, with an error in a change of 31%, against a bar of 22% and 143% for predicting no change", "least_change_taken_as_resolved": "37%"}, "dielectric constant κ": {"bar": "missed, with an error in a change of 23%, against a bar of 15% and 40% for predicting no change", "least_change_taken_as_resolved": "27%"}, "mean bond length": {"bar": "missed, with an error in a change of 2.7% among films, against a bar of 2% and 22% for predicting no change", "least_change_taken_as_resolved": "4%"}, "mean coordination number": {"bar": "missed, with an error in a change of 13% (15% among films), against a bar of 10% and 69% for predicting no change", "least_change_taken_as_resolved": "17%"}}, "failed": {"refractive index": "an error in a change of 76%, against a bar of 3.5% and 18% for predicting no change"}}, "caution": "Some of these results are doubtful; see the notes after them.", "atoms_in_the_cell": {"C": 12, "H": 40, "Si": 78}, "density_g_per_cm3": 2.313, "youngs_modulus_gpa": 104.42, "mean_coordination": 4.011, "mean_bond_length_angstrom": 2.272, "formation_energy_ev_per_atom": 0.176, "pressure_gpa": 6.048, "bulk_modulus_gpa": 81.476, "shear_modulus_gpa": 40.586, "failures": [], "structure_from_the_learned_potential": {"cubic_cell_side_angstrom": 11.947, "positions_angstrom": {"C": [[5.455, 1.887, 1.017], [10.537, 4.702, 5.111], [7.001, 0.282, 7.304], [0.978, 1.778, 5.764], [7.844, 0.404, 0.024], [9.942, 1.71, 6.163], [10.865, 10.835, 8.506], [10.055, 2.473, 7.451], [9.555, 7.685, 8.396], [7.244, 2.959, 9.581], [8.186, 5.61, 6.693], [6.167, 1.873, 9.823]], "H": [[0.697, 1.558, 4.742], [1.371, 9.273, 8.784], [6.885, 11.182, 7.582], [0.394, 2.636, 6.084], [9.161, 11.11, 6.34], [7.713, 11.578, 9.458], [11.056, 2.881, 7.591], [7.449, 5.81, 7.463], [9.35, 3.297, 7.505], [7.799, 4.942, 5.938], [10.521, 0.795, 6.214], [10.988, 10.034, 7.785], [9.335, 7.902, 7.354], [10.11, 5.467, 4.457], [7.385, 3.025, 6.034], [9.472, 1.417, 10.033], [9.876, 1.839, 8.315], [0.957, 10.056, 6.976], [1.818, 10.903, 9.563], [7.145, 9.196, 6.802], [8.008, 0.582, 7.58], [9.044, 5.152, 7.171], [10.351, 4.488, 9.072], [10.32, 2.267, 5.315], [0.694, 1.21, 8.395], [11.439, 9.018, 6.331], [11.857, 11.157, 8.818], [10.823, 6.918, 6.39], [6.918, 0.332, 6.218], [9.715, 4.105, 5.476], [10.38, 11.667, 8.002], [8.488, 6.535, 6.219], [6.846, 3.782, 8.978], [1.333, 7.264, 7.56], [8.077, 2.552, 9.012], [8.913, 1.447, 5.943], [0.687, 0.923, 6.372], [11.172, 4.072, 4.49], [9.443, 6.618, 8.545], [10.584, 7.975, 8.581]], "Si": [[4.649, 10.103, 0.571], [4.673, 9.391, 8.603], [5.551, 0.079, 3.822], [2.692, 1.491, 11.143], [5.127, 3.084, 2.462], [5.003, 9.954, 4.598], [1.355, 6.581, 0.189], [10.875, 1.754, 2.661], [9.221, 10.916, 4.884], [1.51, 9.207, 2.599], [7.64, 7.707, 11.349], [2.921, 7.667, 5.45], [5.178, 7.09, 6.166], [1.176, 2.583, 2.625], [2.773, 2.164, 6.047], [1.742, 5.663, 5.554], [8.544, 2.276, 2.897], [9.864, 10.315, 9.998], [6.532, 8.222, 4.637], [6.784, 0.219, 10.448], [3.885, 4.996, 2.791], [9.776, 8.516, 2.502], [5.934, 3.017, 6.345], [9.66, 7.458, 0.502], [4.913, 2.389, 11.187], [3.657, 0.626, 7.492], [11.609, 2.619, 11.208], [8.304, 8.652, 9.376], [11.216, 0.752, 0.576], [10.07, 4.248, 11.269], [8.124, 11.072, 1.383], [11.583, 5.54, 6.433], [7.809, 0.155, 3.492], [11.131, 9.009, 11.475], [10.855, 8.105, 5.337], [4.391, 7.017, 1.803], [2.83, 4.265, 7.036], [4.823, 4.708, 11.058], [2.4, 0.578, 2.572], [5.487, 6.047, 9.247], [11.585, 5.298, 8.801], [5.342, 5.113, 4.694], [8.772, 8.698, 4.564], [7.881, 3.696, 11.18], [4.015, 10.472, 6.659], [6.789, 5.599, 11.886], [1.076, 2.1, 9.514], [7.864, 5.639, 2.035], [1.348, 10.987, 3.998], [5.706, 1.416, 8.046], [4.903, 10.832, 10.371], [2.985, 11.817, 9.531], [4.619, 2.078, 4.582], [2.557, 4.901, 11.194], [10.102, 5.33, 1.305], [3.733, 7.561, 9.664], [9.467, 0.352, 11.073], [1.978, 9.812, 5.94], [11.067, 11.556, 3.624], [4.993, 4.96, 7.217], [6.561, 7.503, 2.467], [7.058, 4.02, 3.413], [1.708, 4.254, 9.075], [10.396, 10.54, 1.599], [1.364, 9.544, 0.307], [1.723, 4.628, 3.489], [6.784, 9.228, 0.949], [1.478, 11.875, 0.528], [7.38, 2.012, 0.846], [3.55, 8.498, 3.375], [0.286, 5.83, 2.136], [11.823, 7.771, 3.293], [1.56, 7.816, 8.929], [6.539, 8.353, 7.909], [1.552, 3.206, 0.423], [4.632, 0.29, 1.732], [11.887, 7.022, 10.369], [3.281, 8.142, 11.932]]}}, "structure_relaxed_by_dft": {"cubic_cell_side_angstrom": 11.947, "positions_angstrom": {"C": [[5.469, 1.925, 1.028], [10.506, 4.696, 5.046], [6.989, 0.235, 7.338], [0.968, 1.846, 5.779], [7.834, 0.384, 0.053], [9.918, 1.69, 6.197], [10.836, 10.855, 8.478], [10.051, 2.468, 7.473], [9.554, 7.703, 8.376], [7.276, 2.955, 9.605], [8.194, 5.645, 6.674], [6.179, 1.876, 9.835]], "H": [[0.712, 1.613, 4.748], [1.343, 9.138, 8.617], [6.852, 11.137, 7.625], [0.384, 2.721, 6.069], [9.081, 11.024, 6.41], [7.672, 11.491, 9.527], [11.06, 2.872, 7.588], [7.476, 5.995, 7.414], [9.346, 3.296, 7.518], [7.716, 5.023, 5.927], [10.495, 0.772, 6.253], [10.93, 10.07, 7.73], [9.314, 7.976, 7.344], [10.12, 5.474, 4.373], [7.426, 3.036, 6.1], [9.442, 1.34, 10.021], [9.878, 1.841, 8.349], [0.922, 10.13, 6.933], [1.757, 10.846, 9.546], [7.15, 9.122, 6.776], [8.003, 0.527, 7.615], [8.957, 5.078, 7.2], [10.284, 4.452, 8.995], [10.289, 2.238, 5.335], [0.737, 1.139, 8.42], [11.533, 8.922, 6.416], [11.839, 11.165, 8.779], [10.799, 6.9, 6.443], [6.911, 0.285, 6.247], [9.653, 4.137, 5.417], [10.337, 11.708, 8.017], [8.643, 6.498, 6.171], [6.888, 3.772, 8.98], [1.455, 7.046, 7.526], [8.113, 2.525, 9.054], [8.878, 1.437, 5.994], [0.647, 1.004, 6.396], [11.126, 4.03, 4.439], [9.449, 6.626, 8.489], [10.584, 8.001, 8.565]], "Si": [[4.62, 10.118, 0.708], [4.694, 9.43, 8.648], [5.513, 0.136, 3.89], [2.726, 1.491, 11.134], [5.139, 3.119, 2.478], [4.993, 9.992, 4.635], [1.374, 6.53, 0.16], [10.865, 1.749, 2.668], [9.236, 10.867, 4.951], [1.54, 9.278, 2.525], [7.602, 7.709, 11.377], [2.905, 7.696, 5.361], [5.126, 7.064, 6.124], [1.155, 2.602, 2.615], [2.774, 2.195, 6.083], [1.77, 5.663, 5.543], [8.528, 2.211, 2.909], [9.874, 10.281, 9.987], [6.604, 8.332, 4.788], [6.751, 0.213, 10.482], [3.811, 4.969, 2.593], [9.87, 8.507, 2.481], [5.97, 3.06, 6.406], [9.658, 7.493, 0.48], [4.92, 2.411, 11.186], [3.646, 0.637, 7.533], [11.569, 2.576, 11.181], [8.291, 8.647, 9.396], [11.197, 0.664, 0.615], [10.103, 4.257, 11.292], [8.072, 11.057, 1.432], [11.561, 5.536, 6.355], [7.781, 0.099, 3.546], [11.167, 8.878, 11.316], [10.954, 8.087, 5.351], [4.401, 7.022, 1.7], [2.876, 4.302, 7.063], [4.814, 4.727, 11.083], [2.413, 0.631, 2.592], [5.506, 6.055, 9.283], [11.523, 5.244, 8.735], [5.473, 5.626, 4.148], [8.874, 8.634, 4.549], [7.902, 3.71, 11.21], [4.0, 10.485, 6.705], [6.775, 5.602, 0.008], [1.092, 2.066, 9.52], [7.916, 5.639, 2.087], [1.357, 11.015, 3.991], [5.72, 1.426, 8.052], [4.874, 10.817, 10.478], [2.948, 11.733, 9.552], [4.644, 2.16, 4.638], [2.536, 4.835, 11.173], [10.13, 5.366, 1.315], [3.761, 7.594, 9.659], [9.459, 0.305, 11.089], [1.972, 9.835, 5.94], [11.058, 11.617, 3.754], [5.043, 5.017, 7.242], [6.56, 7.453, 2.631], [7.092, 3.997, 3.437], [1.67, 4.235, 9.049], [10.342, 10.613, 1.758], [1.337, 9.587, 0.21], [1.736, 4.635, 3.476], [6.745, 9.196, 1.024], [1.502, 11.907, 0.543], [7.388, 2.013, 0.852], [3.588, 8.549, 3.303], [0.308, 5.849, 2.129], [11.916, 7.81, 3.282], [1.613, 7.701, 8.86], [6.525, 8.341, 7.938], [1.518, 3.158, 0.386], [4.657, 0.33, 1.754], [11.939, 6.916, 10.302], [3.175, 8.161, 11.882]]}}, "notes_on_the_results": {"known_limit": "A later test found that the cells of amorphous Si₆₀H₃₁C₉ at 2.313 g/cm³ (a packing of 105) have partly unmixed. On average, Si is 94% of the atoms in a cell's richer half and 39% in the other, where a random mix would give about 67% and 53%. The means over the cells may therefore depend on their size, and needn't be a uniform film's. "}, "run_times": ["melt and quenches on learned NEPs in LAMMPS, and an anneal on PET-MAD-S 1.6, 6 runs (128 to 130 atoms): 6,577 to 6,956 s each on 4 vCPUs (AMD EPYC).", "r²SCAN+rVV10 relaxation in VASP, 6 runs (128 to 130 atoms): 428 to 1,725 s each on 16 vCPUs (AMD EPYC, Intel Xeon).", "r²SCAN response to a field in VASP, 2 runs (129 to 130 atoms): 2,875 to 3,075 s each on 16 vCPUs (AMD EPYC).", "r²SCAN+rVV10 force constants in VASP, 2 runs (129 to 130 atoms): 838 to 1,275 s each on 16 vCPUs (AMD EPYC).", "r²SCAN+rVV10 elastic constants in VASP, 6 runs (128 to 130 atoms): 1,394 to 1,914 s each on 16 vCPUs (AMD EPYC, Intel Xeon).", "HSE06 levels in VASP, 4 runs (128 to 130 atoms): 100 to 210 s each on 16 vCPUs (AMD EPYC, Intel Xeon).", "r²SCAN optical spectrum in VASP, 4 runs (128 to 130 atoms): 522 to 1,181 s each on 16 vCPUs (AMD EPYC, Intel Xeon).", "r²SCAN response to a field in VASP, with no result, 2 runs: 70 to 91 s each on 16 vCPUs (AMD EPYC, Intel Xeon)."]}